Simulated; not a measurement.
{"molecule": "ReO2F2", "what": "How difluorodioxorhenium ionises, takes up an electron and breaks into ions, in the gas", "formula": "F2O2Re", "about": "Each species is calculated as one molecule in vacuum, in its lowest form found. Molecules are chosen to fill series, and some have never been made.", "series": ["The ions of MO2F2, in the gas", "The ions of ReOₙF2, in the gas", "The ions of ReO2Fₙ, in the gas", "Ions by the loss of O from MO2F2, in the gas", "Ions by the loss of O from ReO2Fₙ, in the gas", "Ions by the loss of F from MO2F2, in the gas", "Ions by the loss of F from ReOₙF2, in the gas", "Ions by the loss of F from ReO2Fₙ, in the gas"], "method": {"program": "PySCF 2.15.1, with density fitting. Our own code converges most of its orbitals, by direct minimisation, moves the atoms, and does some of its sums in a faster order.", "structures": "Relaxed in ωB97X-D3(BJ) and def2-TZVP (def2-SVP on C and H past 12 atoms), with core potentials beyond Kr, and with diffuse s and p functions for an anion. Differences of its forces gave the harmonic vibrations. Hirshfeld's charges and spins rest on spherical, spin-restricted Hartree–Fock atoms in their ground configurations, with fractional fillings.", "search": "A neutral's shapes, conformers and spins were searched with the learned potential OrbMol-v2, and then with DFT. Each ion was relaxed in its likely spins, first in def2-SVP, from the neutral's structure, from forms that the potential proposed and, with up to 8 atoms, from stretched and bent ones. It's the lowest form that any start reached, even if its bonds changed. Other isomers weren't searched for, and may lie lower.", "energies": "Differences of single points on those structures, with all electrons and scalar relativity (X2C), in x2c-TZVPPall with diffuse s, p and d functions (on H, x2c-TZVPall with a diffuse s). Each electronic state is the lowest found in ωB97X-D3(BJ), and the other methods start from it. Open shells are unrestricted, and so is a singlet where that was found to lower it. The main method is ωB97M-V, whose VV10 term is added after convergence, and B2GP-PLYP is a double hybrid. Each species has the spin that is lowest in ωB97M-V, unless all three other functionals put another lower. PBE0, and r²SCAN more so, tend to spread a hole or an extra electron too widely, which makes such ions too stable. An anion counts only if it holds its electron, in ωB97M-V and at its own structure, since the energy of one that doesn't depends on the basis.", "CCSD(T)": "On BHandHLYP's determinant of the same state, in x2c-QZVPPall with diffuse s to f functions (on H, x2c-TZVPPall with diffuse s and p). The empty orbitals are cut to the natural ones with fillings over about 10⁻⁴, and MP2 adds the rest. The valence is correlated, with the outer core of groups 1 to 12 and the filled d shell of groups 13 and 14. It isn't extrapolated to a complete basis.", "shared_terms": "Every method's value includes the same spin–orbit shift, from two-component X2C with Boettger's screening, in a split-valence basis, with 30% exact and 70% non-collinear Slater exchange, whose spin part is scaled where a transition metal's spin would otherwise change. In tests that scaling itself lowered a state by up to 0.14 eV (2% of an ionisation energy), and which states had it isn't recorded. The shift can also miss much of a degenerate level's lowering, which matters most in small radicals of heavy metals. Adiabatic values and thresholds are for 0 K, with the same unscaled zero-point energies. Vertical ones have none. An affinity is positive where the anion lies below the neutral."}, "checks_against_measurements": ["On 24 measured vertical ionisation energies of transition metals' compounds (d⁰ and d¹⁰ halides and oxides, metallocenes and two carbonyls), ωB97M-V is off by a mean of 0.22 eV (2.3%), which passes the limit of 5% that was set beforehand, as do its trends. It had no case like this one, so this counts as unchecked.", "On 23 measured adiabatic ionisation energies of transition metals' compounds (small oxides, carbonyls, Cp compounds and three monofluorides), ωB97M-V is off by a mean of 0.22 eV (2.9%), which passes the limit of 5% that was set beforehand, as do its trends. It had no case like this one, so this counts as unchecked.", "On 36 measured adiabatic electron affinities of transition metals' compounds (mostly oxides and carbonyls, with only two halides), ωB97M-V is off by a mean of 0.20 eV (9.8%), which passes the limit of 12% that was set beforehand, as do its trends. It had no case like this one, so this counts as unchecked.", "On 14 measured vertical detachment energies (two thirds of them of metal halides' closed-shell anions), ωB97M-V is off by a mean of 0.13 eV (2.7%), but that is too few to judge. It gave no value for 1 more. Its mean signed error is -2.0%, and its largest is 0.22 eV. Its differences between related molecules are 17% off, and 5 of the 5 that are clearly not zero have the right sign. The other methods' mean errors are PBE0-D3(BJ) 11.1% on 14, r²SCAN-D4 15.0% on 14, B2GP-PLYP-D3(BJ) 5.4% on 14, CCSD(T) 1.2% on 14.", "On 16 measured thresholds of dissociative ionisation (of halomethanes, three hydrides and three carbonyls), ωB97M-V is off by a mean of 0.25 eV (2.1%), which passes the limit of 3% that was set beforehand, as do its trends. It had no case like this one, so this counts as unchecked.", "Vertical affinities and the other thresholds have no check of their own."], "check_of_the_search": "120 of these molecules, of up to 25 atoms, were drawn at random and calculated again from other starts, with twice the search. Of 63 main-group ones, 59 kept their ionisation energies and adiabatic affinity within 0.05 eV (about 0.5% of an ionisation energy), and in 1 a value changed by over 0.2 eV or only one search found the ion. Of 57 with a transition metal, 54 kept their ionisation energies and adiabatic affinity within 0.05 eV (about 0.5% of an ionisation energy), and in none a value changed by over 0.2 eV or only one search found the ion.", "check_in_a_second_code": "Psi4 1.11 repeated ωB97M-V's single points for 56 small molecules drawn at random, from its own first guess and with no search for the electronic state. Of 99 adiabatic ionisation energies and affinities, 88 agree within 0.02 eV (about 0.2% of an ionisation energy, or 1% of an affinity), and 9 differ by over 0.1 eV. In 8 of those Psi4's total energies are the higher, as they would be if it stopped in a higher state. The median difference is 0.3 meV. ", "doubts": ["Some of these results are doubtful; see the notes after them."], "ionisation": {"vertical_ionisation_energy": {"eV": {"ωB97M-V": 10.39, "PBE0-D3(BJ)": 10.25, "r²SCAN-D4": 9.93, "B2GP-PLYP-D3(BJ)": 9.81, "CCSD(T)": 10.03}, "agreement": "They agree on its sign, and span 0.58 eV (6% of ωB97M-V's).", "of_which_eV": {"spin–orbit": 0.04}}, "adiabatic_ionisation_energy": {"eV": {"ωB97M-V": 9.46, "PBE0-D3(BJ)": 9.31, "r²SCAN-D4": 9.1, "B2GP-PLYP-D3(BJ)": 9.04, "CCSD(T)": 9.25}, "agreement": "They agree on its sign, and span 0.42 eV (4% of ωB97M-V's).", "of_which_eV": {"zero-point": 0.04, "spin–orbit": 0.0}}, "the_ion's_relaxation_from_the_neutral's_structure_in_ωB97M-V_eV": -0.92, "the_orbital_that_is_emptied_in_ωB97M-V": {"percent_on": {"Re 5d": 57, "F 2p": 18, "O 2p": 15, "Re 6s": 6}, "rms_radius_Å": 1.4, "without_that_electron_it_is_a": "singlet"}}, "attachment": {"vertical_electron_affinity": {"eV": {"ωB97M-V": 2.22, "PBE0-D3(BJ)": 2.02, "r²SCAN-D4": 1.74, "B2GP-PLYP-D3(BJ)": 1.91, "CCSD(T)": 2.06}, "agreement": "They agree on its sign, and span 0.48 eV (22% of ωB97M-V's).", "of_which_eV": {"spin–orbit": 0.1}}, "adiabatic_electron_affinity": {"eV": {"ωB97M-V": 2.74, "PBE0-D3(BJ)": 2.55, "r²SCAN-D4": 2.45, "B2GP-PLYP-D3(BJ)": 2.61, "CCSD(T)": 2.76}, "agreement": "They agree on its sign, and span 0.31 eV (11% of ωB97M-V's).", "of_which_eV": {"zero-point": 0.02, "spin–orbit": 0.04}}, "anion's_vertical_detachment_energy": {"eV": {"ωB97M-V": 3.65, "PBE0-D3(BJ)": 3.44, "r²SCAN-D4": 3.21, "B2GP-PLYP-D3(BJ)": 3.46, "CCSD(T)": 3.49}, "agreement": "They agree on its sign, and span 0.44 eV (12% of ωB97M-V's).", "of_which_eV": {"spin–orbit": 0.08}}, "the_ion's_relaxation_from_the_neutral's_structure_in_ωB97M-V_eV": -0.56, "the_extra_electron's_orbital_in_the_relaxed_anion_in_ωB97M-V": {"percent_on": {"Re 5d": 61, "Re 6s": 20, "O 2p": 10, "F 2p": 8}, "rms_radius_Å": 1.4, "without_that_electron_it_is_a": "doublet"}}, "breaking": {"a_threshold_is": "The least energy that an electron has to bring, for two parts at rest in their lowest forms. An ion can appear later than that, since no barrier or rate of breaking is calculated, and attachment happens only at the molecule's resonances, which aren't calculated either. A negative threshold means that the step gives out energy. To break a bond into neutrals or an ion pair, an electron usually has to excite the molecule first, which can take several eV more than the energy given. Only the breaks that are listed were calculated, and another, such as one within a ligand or the loss of H2 or HX, may need less.", "breaks": [{"parts": [{"species": "ReOF2", "name": "difluorooxorhenium", "spins": {"ReOF2": "doublet", "ReOF2⁺": "triplet", "ReOF2⁻": "triplet"}, "in_ωB97M-V_eV": {"adiabatic ionisation energy": 9.71, "adiabatic electron affinity": 1.67}}, {"species": "O", "name": "oxygen atom", "spins": {"O": "triplet", "O⁺": "quartet", "O⁻": "doublet"}, "in_ωB97M-V_eV": {"adiabatic ionisation energy": 13.79, "adiabatic electron affinity": 1.47}}], "thresholds": [{"bond dissociation energy at 0 K": "ReO2F2 → ReOF2 + O", "eV": {"ωB97M-V": 5.45, "PBE0-D3(BJ)": 5.64, "r²SCAN-D4": 6.07, "B2GP-PLYP-D3(BJ)": 5.82, "CCSD(T)": 5.65}, "agreement": "They agree on its sign, and span 0.62 eV (11% of ωB97M-V's).", "of_which_eV": {"zero-point": -0.1, "spin–orbit": -0.05}}, {"dissociative ionisation": "e⁻ + ReO2F2 → ReOF2⁺ + O + 2 e⁻", "eV": {"ωB97M-V": 15.15, "PBE0-D3(BJ)": 15.15, "r²SCAN-D4": 15.51, "B2GP-PLYP-D3(BJ)": 15.54, "CCSD(T)": 15.28}, "agreement": "They agree on its sign, and span 0.39 eV (3% of ωB97M-V's).", "of_which_eV": {"zero-point": -0.09, "spin–orbit": -0.01}, "dissociation_energy_of_ReO2F2⁺_into_these_in_ωB97M-V_eV": 5.69}, {"dissociative ionisation": "e⁻ + ReO2F2 → ReOF2 + O⁺ + 2 e⁻", "eV": {"ωB97M-V": 19.23, "PBE0-D3(BJ)": 19.47, "r²SCAN-D4": 19.76, "B2GP-PLYP-D3(BJ)": 19.47, "CCSD(T)": 19.15}, "agreement": "They agree on its sign, and span 0.61 eV (3% of ωB97M-V's).", "of_which_eV": {"zero-point": -0.1, "spin–orbit": -0.05}, "dissociation_energy_of_ReO2F2⁺_into_these_in_ωB97M-V_eV": 9.77}, {"dissociative attachment": "e⁻ + ReO2F2 → ReOF2⁻ + O", "eV": {"ωB97M-V": 3.78, "PBE0-D3(BJ)": 4.02, "r²SCAN-D4": 4.52, "B2GP-PLYP-D3(BJ)": 4.28, "CCSD(T)": 3.98}, "agreement": "They agree on its sign, and span 0.74 eV (20% of ωB97M-V's).", "of_which_eV": {"zero-point": -0.14, "spin–orbit": -0.03}, "dissociation_energy_of_ReO2F2⁻_into_these_in_ωB97M-V_eV": 6.52}, {"dissociative attachment": "e⁻ + ReO2F2 → ReOF2 + O⁻", "eV": {"ωB97M-V": 3.98, "PBE0-D3(BJ)": 4.27, "r²SCAN-D4": 4.58, "B2GP-PLYP-D3(BJ)": 4.45, "CCSD(T)": 4.25}, "agreement": "They agree on its sign, and span 0.60 eV (15% of ωB97M-V's).", "of_which_eV": {"zero-point": -0.1, "spin–orbit": -0.05}, "dissociation_energy_of_ReO2F2⁻_into_these_in_ωB97M-V_eV": 6.72}, {"ion pair": "e⁻ + ReO2F2 → ReOF2⁺ + O⁻ + e⁻", "eV": {"ωB97M-V": 13.68, "PBE0-D3(BJ)": 13.79, "r²SCAN-D4": 14.02, "B2GP-PLYP-D3(BJ)": 14.16, "CCSD(T)": 13.89}, "agreement": "They agree on its sign, and span 0.48 eV (4% of ωB97M-V's).", "of_which_eV": {"zero-point": -0.09, "spin–orbit": -0.02}}]}, {"parts": [{"species": "ReO2F", "name": "fluorodioxorhenium", "spins": {"ReO2F": "singlet", "ReO2F⁺": "doublet", "ReO2F⁻": "doublet"}, "in_ωB97M-V_eV": {"adiabatic ionisation energy": 10.29, "adiabatic electron affinity": 2.25}}, {"species": "F", "name": "fluorine atom", "spins": {"F": "doublet", "F⁺": "triplet", "F⁻": "singlet"}, "in_ωB97M-V_eV": {"adiabatic ionisation energy": 17.43, "adiabatic electron affinity": 3.34}}], "thresholds": [{"bond dissociation energy at 0 K": "ReO2F2 → ReO2F + F", "eV": {"ωB97M-V": 4.18, "PBE0-D3(BJ)": 4.27, "r²SCAN-D4": 4.53, "B2GP-PLYP-D3(BJ)": 4.16, "CCSD(T)": 4.09}, "agreement": "They agree on its sign, and span 0.44 eV (11% of ωB97M-V's).", "of_which_eV": {"zero-point": -0.07, "spin–orbit": -0.05}}, {"dissociative ionisation": "e⁻ + ReO2F2 → ReO2F⁺ + F + 2 e⁻", "eV": {"ωB97M-V": 14.47, "PBE0-D3(BJ)": 14.36, "r²SCAN-D4": 14.46, "B2GP-PLYP-D3(BJ)": 14.35, "CCSD(T)": 14.27}, "agreement": "They agree on its sign, and span 0.20 eV (1% of ωB97M-V's).", "of_which_eV": {"zero-point": -0.06, "spin–orbit": 0.01}, "dissociation_energy_of_ReO2F2⁺_into_these_in_ωB97M-V_eV": 5.01}, {"dissociative ionisation": "e⁻ + ReO2F2 → ReO2F + F⁺ + 2 e⁻", "eV": {"ωB97M-V": 21.61, "PBE0-D3(BJ)": 21.7, "r²SCAN-D4": 22.05, "B2GP-PLYP-D3(BJ)": 21.53, "CCSD(T)": 21.42}, "agreement": "They agree on its sign, and span 0.63 eV (3% of ωB97M-V's).", "of_which_eV": {"zero-point": -0.07, "spin–orbit": -0.05}, "dissociation_energy_of_ReO2F2⁺_into_these_in_ωB97M-V_eV": 12.15}, {"dissociative attachment": "e⁻ + ReO2F2 → ReO2F⁻ + F", "eV": {"ωB97M-V": 1.93, "PBE0-D3(BJ)": 2.08, "r²SCAN-D4": 2.41, "B2GP-PLYP-D3(BJ)": 2.12, "CCSD(T)": 1.97}, "agreement": "They agree on its sign, and span 0.48 eV (25% of ωB97M-V's).", "of_which_eV": {"zero-point": -0.09, "spin–orbit": 0.02}, "dissociation_energy_of_ReO2F2⁻_into_these_in_ωB97M-V_eV": 4.68}, {"dissociative attachment": "e⁻ + ReO2F2 → ReO2F + F⁻", "eV": {"ωB97M-V": 0.85, "PBE0-D3(BJ)": 1.05, "r²SCAN-D4": 1.24, "B2GP-PLYP-D3(BJ)": 0.81, "CCSD(T)": 0.75}, "agreement": "They agree on its sign, and span 0.49 eV (58% of ωB97M-V's).", "of_which_eV": {"zero-point": -0.07, "spin–orbit": -0.05}, "dissociation_energy_of_ReO2F2⁻_into_these_in_ωB97M-V_eV": 3.59}, {"ion pair": "e⁻ + ReO2F2 → ReO2F⁺ + F⁻ + e⁻", "eV": {"ωB97M-V": 11.14, "PBE0-D3(BJ)": 11.14, "r²SCAN-D4": 11.17, "B2GP-PLYP-D3(BJ)": 11.0, "CCSD(T)": 10.93}, "agreement": "They agree on its sign, and span 0.24 eV (2% of ωB97M-V's).", "of_which_eV": {"zero-point": -0.06, "spin–orbit": 0.01}}]}], "notes": ["In ωB97M-V the lowest dissociative ionisation here is e⁻ + ReO2F2 → ReO2F⁺ + F + 2 e⁻, at 14.47 eV. It's the lowest in the other methods too.", "In ωB97M-V the lowest dissociative attachment here is e⁻ + ReO2F2 → ReO2F + F⁻, at 0.85 eV. It's the lowest in the other methods too."]}, "structures": [{"species": "ReO2F2", "spin": "doublet", "⟨S²⟩_in_ωB97M-V": 0.75, "starts_relaxed": {"by the learned potential": 16, "by DFT": 5}, "in_ωB97X-D3(BJ)": {"parts": [{"part": "Re", "count": 1, "Hirshfeld_charge_e": 0.91, "Hirshfeld_spin": 0.78}, {"part": "O", "count": 2, "distances_Å": {"Re–O": 1.677}, "Hirshfeld_charge_e": -0.26, "Hirshfeld_spin": 0.02}, {"part": "F", "count": 2, "distances_Å": {"Re–F": 1.865}, "Hirshfeld_charge_e": -0.2, "Hirshfeld_spin": 0.09}], "angles_degrees": {"F–Re–F": [87], "F–Re–O": [113], "O–Re–O": [114]}, "zero_point_energy_eV": 0.293, "harmonic_wavenumbers_cm⁻¹": "143 222 239 241 340 672 715 1053 1109", "atoms_Å": "Re 0.000 0.000 0.000; O 0.370 -1.522 -0.601; O -1.628 0.234 0.329; F 0.757 1.386 -0.991; F 1.114 0.531 1.398"}}, {"species": "ReO2F2⁺", "spin": "singlet", "spins_relaxed": ["singlet", "triplet"], "starts_relaxed": {"by the learned potential": 26, "by DFT": 10}, "in_ωB97X-D3(BJ)": {"parts": [{"part": "Re", "count": 1, "Hirshfeld_charge_e": 1.27}, {"part": "O", "count": 2, "distances_Å": {"Re–O": 1.645}, "Hirshfeld_charge_e": -0.09}, {"part": "F", "count": 2, "distances_Å": {"Re–F": 1.791}, "Hirshfeld_charge_e": -0.05}], "angles_degrees": {"F–Re–F": [115], "F–Re–O": [109], "O–Re–O": [106]}, "zero_point_energy_eV": 0.332, "harmonic_wavenumbers_cm⁻¹": "201 246 286 287 400 803 811 1139 1176", "atoms_Å": "Re 0.000 0.000 0.000; O 0.227 -1.485 -0.671; O -1.623 0.147 0.227; F 0.542 1.253 -1.159; F 0.818 0.048 1.593"}}, {"species": "ReO2F2⁻", "spin": "singlet", "spins_relaxed": ["singlet", "triplet"], "starts_relaxed": {"by the learned potential": 44, "by DFT": 19}, "in_ωB97X-D3(BJ)": {"parts": [{"part": "Re", "count": 1, "Hirshfeld_charge_e": 0.44}, {"part": "O", "count": 2, "distances_Å": {"Re–O": 1.702}, "Hirshfeld_charge_e": -0.39}, {"part": "F", "count": 2, "distances_Å": {"Re–F": 1.939}, "Hirshfeld_charge_e": -0.33}], "angles_degrees": {"F–Re–F": [78], "F–Re–O": [97, 142], "O–Re–O": [109]}, "zero_point_energy_eV": 0.271, "harmonic_wavenumbers_cm⁻¹": "101 213 246 305 357 527 589 987 1047", "atoms_Å": "Re 0.000 0.000 0.000; O 0.388 -1.644 -0.206; O -1.676 0.193 -0.223; F 0.516 1.776 -0.583; F 1.435 0.420 1.235"}}], "notes_on_the_results": {"doubts": ["ωB97M-V is 0.36 eV from CCSD(T) for the vertical ionisation energy, so the main value is unsure.", "CCSD(T) is unsure, since its triples move it by 0.64 eV for e⁻ + ReO2F2 → ReOF2⁻ + O (and over 0.6 eV for 1 more threshold).", "The methods disagree on the spin of ReOF2⁺: the singlet is lower in B2GP-PLYP-D3(BJ), by up to 0.04 eV. The relaxed ReOF2⁺ is taken as the triplet in every method.", "The methods disagree on the spin of ReOF2⁻: the singlet is lower in B2GP-PLYP-D3(BJ), by up to 0.06 eV. The relaxed ReOF2⁻ is taken as the triplet in every method."]}, "run_times": ["search over shapes, conformers and spins, with the learned potential OrbMol-v2, 3 runs (4 to 5 atoms): 16 to 20 s each on 4 vCPUs (AMD EPYC).", "ωB97X-D3(BJ) relaxations of a neutral species, with its vibrations, and its single points in four functionals and with spin–orbit coupling, and its ions at that structure, its Hartree–Fock orbitals and its dipole in small fields, in PySCF, 5 runs (1 to 5 atoms): 14 to 1,006 s each on 4 vCPUs (AMD EPYC).", "CCSD(T) in a quadruple-zeta basis, in PySCF, 18 runs (4 to 5 atoms): 138 to 1,077 s each on 16 vCPUs (AMD EPYC, Intel Xeon).", "search over the ions' shapes, conformers and spins, with the learned potential OrbMol-v2, 3 runs (4 to 5 atoms): 31 to 36 s each on 4 vCPUs (AMD EPYC).", "ωB97X-D3(BJ) relaxations of a cation, with its vibrations, and its single points in four functionals and with spin–orbit coupling, in PySCF, 5 runs (1 to 5 atoms): 7 to 662 s each on 4 vCPUs (AMD EPYC).", "ωB97X-D3(BJ) relaxations of an anion, with its vibrations, and its single points in four functionals and with spin–orbit coupling, in PySCF, 5 runs (1 to 5 atoms): 10 to 1,506 s each on 4 vCPUs (AMD EPYC).", "CCSD(T) in a quadruple-zeta basis, in PySCF, 6 runs (1 atoms): 5 to 10 s each on 4 vCPUs (AMD EPYC)."]}